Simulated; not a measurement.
{"formula": "PoO(SeO3)", "space_group": "Ima2", "property": "spin–orbit splittings at the band edges", "method": {"name": "r²SCAN with spin–orbit coupling", "program": "dft", "known_error": "In our tests on 11 semiconductors with no atom heavier than tellurium, r²SCAN's split-off energies were typically 5% under the measured ones (in Carrier and Wei, arXiv:cond-mat/0403409), while its gaps are usually too narrow, and its spin splittings have had only one test against measurement (Sakano et al., arXiv:1205.3005)."}, "notes": ["The bands, and so the gap, were made self-consistent with spin–orbit coupling, with no atom moved.", "Coordinates of k are in the reciprocal axes of the conventional cell.", "The remaining notes are on the crystal's structure and ground state.", "Rough estimates, from structures that learned potentials relaxed, put some other structures of this formula higher, and DFT didn't calculate them.", "Nearly all the compounds of Po from which the hull is built are copies of like elements' compounds, so a missing competing phase is likelier than usual.", "Without spin–orbit coupling, the gap in r²SCAN of a compound of Pb, Bi or Po can be far wider than the real one, as it is in PbTe and Bi₂Te₃.", "With spin–orbit coupling a gap in r²SCAN is usually too narrow, so it needn't be nearer the real one than the gap without."], "values": {"r²SCAN_gap_without_the_coupling_eV": 3.51, "r²SCAN_gap_with_the_coupling_eV": 2.59, "valence_top_at": "near k = (0.33, 0.49, 0.5)", "conduction_bottom_at": "near k = (0.5, 0.49, 0.35)", "valence_spin_splitting_meV": 43, "conduction_spin_splitting_meV": 330}, "structure": {"cell": {"a": 6.96, "b": 12.846, "c": 4.199}, "sites": [["Po", "4b", 0.25, 0.1346, 0], ["Se", "4b", 0.25, 0.6293, 0.2281], ["O", "4b", 0.25, 0.1985, 0.5466], ["O", "4b", 0.25, 0.5022, 0.1263], ["O", "8c", 0.0682, 0.6347, 0.5061]], "relaxed_in": "r²SCAN", "starting_structure": "a guess, made by putting other elements into another crystal's structure, with its cell estimated from like compounds, by learned potentials and a fit to DFT's volumes"}, "ground_state": {"method": "r²SCAN", "program": "dft", "energy_above_hull_meV_per_atom": 0, "magnetic_order": "none"}, "notes_on_the_results": {"notes": ["Without the coupling, neither edge is a threefold level that lies clear of the other bands, so no split-off energy is given.", "Spins at the valence edge: the band's two branches lie 43 meV apart. The edge is a valley away from the k-points at which time reversal makes them meet, so it has no linear coefficient. Of such points the band comes nearest to the edge at the zone-boundary point k = (0, 0.5, 0.5), 113 meV lower, near which its branches part by 2αk, with α of 0.12 eV Å along [1 0 0] and next to nothing across it.", "Spins at the conduction edge: the band's two branches lie 330 meV apart, with their spins along [0 0 1]. The edge is a valley away from the k-points at which time reversal makes them meet, so it has no linear coefficient. Of such points the band comes nearest to the edge at the zone-boundary point k = (0.5, 0, 0.5), 214 meV higher, near which its branches part by 2αk, with α of 1.41 eV Å roughly along [2 0 −3], 0.88 along [1 0 2], and next to nothing at right angles to both."]}, "run_times": {"this_property": ["r²SCAN+SOC single point with band energies (12 atoms, 48 k-points, with a search for the band edges over many further k-points): 3.2 min on 16 vCPUs (Intel Xeon)."]}}